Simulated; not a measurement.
{"material": "amorphous Hf₀.₅Y₀.₅O₁.₀₇N₀.₄₆ on 4H-SiC", "family": "amorphous insulators on GaN and silicon carbide", "design": {"channel": "4H-SiC", "host": "Hf", "guest": "Y", "share": 0.5, "nitrogen": 0.3}, "what": "one cell of amorphous Hf₀.₅Y₀.₅O₁.₀₇N₀.₄₆", "formula": "Hf20Y20N18O43", "method": "Quenched from the melt with the learned potential PET-MAD, which also gave the vibrations, and relaxed with its cell in r²SCAN (our DFT code). The gap with vibrations is from one snapshot, so its difference from the gap at rest is noisy. A gap is at Γ. It passes over one filled level for every 20 anions, and up to as many empty ones that are spread over fewer than ten atoms. The optical permittivity is from r²SCAN in VASP.", "check_against_measurements": {"summary": "Barriers for holes were compared with 18 photoemission values from three groups, mostly of simple oxides on GaN. A change of insulator within one group's values was 0.63 eV off, against 1.03 eV for predicting no change, but among the metal oxides alone it was hardly better than predicting no change. Barriers for electrons failed the same check (1.6 eV off, no better than no change), and oxynitrides, the interface's own dipole and the other properties are unchecked.", "properties": {"barrier for holes": {"bar": "missed, with an error in a change of 0.63 eV, where 0.5 was allowed and predicting no change gives 1.03", "least_change_taken_as_resolved": "0.65 eV"}}, "failed": {"barrier for electrons": "an error in a change of 1.63 eV, against a bar of 0.50 and 1.60 for predicting no change"}}, "known_limit": "Against 12 measured cases on GaN and SiC, ten of this method's conduction edges were within about 0.8 eV, as often high as low. MgO's was about 3 eV too low, and that of an oxide of Al and Ti 1.5 eV too high. So a change in the barrier for electrons between insulators was no better than predicting none.", "caveats": ["By our own rule, a cell is partly crystallised if its cations' strongest Bragg peak is over half a perfect crystal's. Glassy ones have 0.15 to 0.4 of it, and some lie between.", "The hybrid's gaps of these glasses can miss those of real films by about 2 eV either way. Silica's is 9.9 eV against a measured 8.9 (Afanas'ev and Stesmans, 2000), and MgO's barriers on GaN are 2.3 eV for holes and 0.1 for electrons, against a measured 1.2 and 2.8 (Supardan and colleagues, 2019)."], "quench_ps": 13.8, "partly_crystallised": false, "density_g_cm3": 7.147, "optical_permittivity_zz": 4.732, "gap_ev": {"r2scan": 2.963, "hse06": 3.719, "dielectric_dependent_pbe0": 4.161, "dielectric_dependent_pbe0_with_vibrations": 3.937}, "cations": {"Hf": {"anions_around": 5.7, "median_bond_angstrom": 2.116}, "Y": {"anions_around": 6.5, "median_bond_angstrom": 2.337}}, "largest_force_left_ev_angstrom": 0.054, "structure_from_learned_potential": {"lattice_angstrom": [[11.336, 0.0, 0.0], [0.0, 11.336, 0.0], [0.0, 0.0, 11.336]], "sites_fractional": [["Hf", 0.5299, 0.8844, 0.3687], ["Hf", 0.6679, 0.6452, 0.4264], ["O", 0.6989, 0.2312, 0.8957], ["Y", 0.8587, 0.8549, 0.5964], ["Y", 0.0823, 0.6885, 0.701], ["N", 0.505, 0.7736, 0.5038], ["O", 0.7934, 0.5131, 0.9181], ["Y", 0.2745, 0.84, 0.1968], ["O", 0.9676, 0.5278, 0.6749], ["O", 0.5249, 0.6636, 0.012], ["Hf", 0.4291, 0.5984, 0.1575], ["N", 0.3882, 0.9837, 0.3444], ["O", 0.2157, 0.0578, 0.8434], ["Y", 0.143, 0.5137, 0.2395], ["Y", 0.273, 0.9391, 0.6878], ["Hf", 0.3518, 0.6729, 0.4448], ["Y", 0.804, 0.1087, 0.9991], ["Y", 0.5293, 0.2797, 0.0016], ["O", 0.1852, 0.215, 0.4216], ["N", 0.2757, 0.6491, 0.0769], ["Hf", 0.5819, 0.021, 0.7918], ["O", 0.5262, 0.5442, 0.4708], ["O", 0.9925, 0.7368, 0.5165], ["O", 0.4514, 0.6484, 0.7427], ["N", 0.0069, 0.3172, 0.9051], ["Y", 0.335, 0.0531, 0.0007], ["O", 0.817, 0.5606, 0.3867], ["N", 0.6262, 0.157, 0.6439], ["Hf", 0.7365, 0.1686, 0.4954], ["O", 0.687, 0.2154, 0.133], ["Y", 0.3195, 0.2297, 0.786], ["Y", 0.2068, 0.3778, 0.5171], ["N", 0.0769, 0.9505, 0.6139], ["Hf", 0.655, 0.3042, 0.7442], ["Y", 0.3812, 0.7413, 0.8973], ["O", 0.673, 0.6947, 0.8165], ["O", 0.8686, 0.9845, 0.867], ["O", 0.8783, 0.2671, 0.4334], ["N", 0.072, 0.5569, 0.8823], ["Y", 0.4348, 0.4826, 0.6549], ["Y", 0.4565, 0.1501, 0.5102], ["O", 0.6987, 0.9004, 0.7111], ["O", 0.7264, 0.8176, 0.3966], ["O", 0.2457, 0.3962, 0.7208], ["Hf", 0.6689, 0.5487, 0.071], ["O", 0.4123, 0.3362, 0.5243], ["N", 0.0137, 0.6091, 0.1228], ["N", 0.7419, 0.4298, 0.6572], ["O", 0.643, 0.9626, 0.221], ["O", 0.0483, 0.3043, 0.6143], ["Hf", 0.5725, 0.1346, 0.2456], ["O", 0.7292, 0.6834, 0.5969], ["Hf", 0.0404, 0.9944, 0.1701], ["Y", 0.036, 0.1228, 0.512], ["O", 0.467, 0.1323, 0.8695], ["N", 0.1982, 0.0981, 0.1415], ["Hf", 0.8033, 0.9623, 0.3233], ["O", 0.4442, 0.7548, 0.2606], ["N", 0.5267, 0.4442, 0.12], ["Hf", 0.954, 0.4673, 0.0124], ["O", 0.2866, 0.5575, 0.5532], ["O", 0.1962, 0.7901, 0.8317], ["N", 0.6506, 0.6442, 0.2259], ["O", 0.3454, 0.5221, 0.3039], ["O", 0.0772, 0.4703, 0.4098], ["O", 0.8104, 0.4596, 0.1402], ["O", 0.6544, 0.2672, 0.3604], ["Hf", 0.0716, 0.4083, 0.7718], ["Y", 0.0559, 0.954, 0.8741], ["Hf", 0.1172, 0.6893, 0.0014], ["Y", 0.5938, 0.8298, 0.089], ["O", 0.0008, 0.0947, 0.018], ["N", 0.4618, 0.893, 0.766], ["O", 0.9249, 0.861, 0.254], ["O", 0.655, 0.9627, 0.948], ["N", 0.1042, 0.8669, 0.0598], ["N", 0.0405, 0.3557, 0.1485], ["O", 0.4025, 0.8776, 0.0437], ["O", 0.6156, 0.0515, 0.4172], ["N", 0.9144, 0.755, 0.7766], ["Hf", 0.5681, 0.7668, 0.6786], ["Hf", 0.1172, 0.8447, 0.4611], ["Hf", 0.1132, 0.2401, 0.0333], ["Y", 0.4963, 0.3971, 0.3467], ["N", 0.1209, 0.9867, 0.3426], ["O", 0.2819, 0.263, 0.9728], ["O", 0.4248, 0.2168, 0.321], ["O", 0.2093, 0.7242, 0.3413], ["N", 0.8511, 0.0308, 0.4828], ["O", 0.7735, 0.7554, 0.0419], ["Hf", 0.8, 0.58, 0.7488], ["Hf", 0.7838, 0.8261, 0.8757], ["O", 0.4705, 0.1336, 0.1077], ["Hf", 0.2598, 0.1082, 0.3057], ["Y", 0.9119, 0.4437, 0.5097], ["Y", 0.845, 0.2966, 0.2393], ["Y", 0.8592, 0.679, 0.2224], ["O", 0.2571, 0.7901, 0.5564], ["O", 0.326, 0.1112, 0.6315], ["O", 0.8732, 0.091, 0.2102], ["O", 0.4964, 0.3597, 0.7985]]}, "structure_after_r2scan": {"lattice_angstrom": [[11.197, -0.072, 0.165], [-0.072, 11.462, 0.1], [0.165, 0.1, 11.388]], "sites_fractional": [["Hf", 0.5264, 0.8867, 0.3674], ["Hf", 0.6642, 0.6433, 0.4294], ["O", 0.6973, 0.225, 0.8884], ["Y", 0.8735, 0.8633, 0.6102], ["Y", 0.0917, 0.6867, 0.7025], ["N", 0.5024, 0.7752, 0.5048], ["O", 0.7968, 0.517, 0.9171], ["Y", 0.2759, 0.8407, 0.1982], ["O", 0.9698, 0.531, 0.6752], ["O", 0.5264, 0.6679, 0.0188], ["Hf", 0.4299, 0.5982, 0.1628], ["N", 0.3849, 0.9856, 0.3381], ["O", 0.217, 0.0564, 0.8409], ["Y", 0.1422, 0.5124, 0.2358], ["Y", 0.2769, 0.936, 0.6889], ["Hf", 0.3491, 0.6704, 0.4555], ["Y", 0.8026, 0.1098, 0.9972], ["Y", 0.5126, 0.2822, 0.9952], ["O", 0.1921, 0.2148, 0.4232], ["N", 0.2735, 0.6519, 0.0847], ["Hf", 0.5852, 0.0198, 0.7919], ["O", 0.5164, 0.5479, 0.4802], ["O", 0.9934, 0.7434, 0.5192], ["O", 0.4526, 0.6477, 0.7428], ["N", 0.0058, 0.3193, 0.9061], ["Y", 0.3317, 0.0492, 0.9982], ["O", 0.8184, 0.5631, 0.3914], ["N", 0.6279, 0.1581, 0.6402], ["Hf", 0.7374, 0.161, 0.4908], ["O", 0.6904, 0.2182, 0.129], ["Y", 0.3203, 0.2223, 0.7795], ["Y", 0.2081, 0.3788, 0.5132], ["N", 0.0762, 0.9538, 0.6142], ["Hf", 0.6563, 0.3026, 0.7406], ["Y", 0.3862, 0.7399, 0.8998], ["O", 0.6721, 0.6952, 0.8176], ["O", 0.8692, 0.9802, 0.871], ["O", 0.8807, 0.2651, 0.4359], ["N", 0.0797, 0.5574, 0.8818], ["Y", 0.4295, 0.4819, 0.6601], ["Y", 0.4563, 0.1581, 0.5033], ["O", 0.7031, 0.9008, 0.7154], ["O", 0.7124, 0.8077, 0.3662], ["O", 0.2469, 0.3881, 0.7203], ["Hf", 0.6665, 0.5434, 0.0743], ["O", 0.4148, 0.3395, 0.5243], ["N", 0.0108, 0.608, 0.1237], ["N", 0.7408, 0.4362, 0.6579], ["O", 0.6437, 0.9696, 0.2158], ["O", 0.0465, 0.3086, 0.6137], ["Hf", 0.572, 0.1378, 0.2391], ["O", 0.7301, 0.6912, 0.5955], ["Hf", 0.0413, 0.9964, 0.1691], ["Y", 0.0366, 0.1242, 0.5091], ["O", 0.4658, 0.1277, 0.8665], ["N", 0.1971, 0.1034, 0.1395], ["Hf", 0.8022, 0.9587, 0.3208], ["O", 0.455, 0.7656, 0.251], ["N", 0.5156, 0.4427, 0.11], ["Hf", 0.9557, 0.467, 0.0122], ["O", 0.2748, 0.559, 0.5663], ["O", 0.1984, 0.7911, 0.8337], ["N", 0.6335, 0.6057, 0.2417], ["O", 0.3451, 0.5236, 0.3121], ["O", 0.0784, 0.4687, 0.4073], ["O", 0.8088, 0.4549, 0.1378], ["O", 0.6576, 0.2659, 0.3579], ["Hf", 0.0727, 0.4105, 0.7706], ["Y", 0.057, 0.9498, 0.8773], ["Hf", 0.1188, 0.6912, 0.0032], ["Y", 0.5864, 0.8372, 0.0915], ["O", 0.0015, 0.095, 0.0163], ["N", 0.4642, 0.8914, 0.7676], ["O", 0.9253, 0.8599, 0.2512], ["O", 0.6529, 0.9609, 0.9486], ["N", 0.1098, 0.8694, 0.0608], ["N", 0.0429, 0.3556, 0.1461], ["O", 0.4013, 0.8783, 0.0392], ["O", 0.6144, 0.0506, 0.4129], ["N", 0.9183, 0.7552, 0.7842], ["Hf", 0.5712, 0.7679, 0.677], ["Hf", 0.1209, 0.8499, 0.464], ["Hf", 0.1151, 0.2412, 0.0315], ["Y", 0.5075, 0.4054, 0.3448], ["N", 0.1192, 0.9905, 0.3417], ["O", 0.288, 0.2626, 0.9678], ["O", 0.4271, 0.2252, 0.3161], ["O", 0.2167, 0.7314, 0.3495], ["N", 0.8502, 0.0234, 0.4802], ["O", 0.7639, 0.7476, 0.0513], ["Hf", 0.7996, 0.5825, 0.7482], ["Hf", 0.7819, 0.8214, 0.881], ["O", 0.4666, 0.1322, 0.1059], ["Hf", 0.2616, 0.1117, 0.3012], ["Y", 0.911, 0.443, 0.5131], ["Y", 0.8457, 0.2951, 0.24], ["Y", 0.8542, 0.6785, 0.2239], ["O", 0.2523, 0.7864, 0.5667], ["O", 0.3309, 0.1062, 0.6285], ["O", 0.8725, 0.0914, 0.2135], ["O", 0.4951, 0.3543, 0.7949]]}, "run_times": ["r²SCAN and HSE06 on the channel's crystal in our DFT code (8 atoms): 8 s on 16 vCPUs (Intel Xeon).", "melt, quench and vibrations of the glass with PET-MAD, 6 runs (101 atoms): 1,711 to 2,421 s each on 4 vCPUs (AMD EPYC).", "r²SCAN relaxation of the glass in our DFT code, 6 runs (101 atoms): 161 to 929 s each on 16 vCPUs (AMD EPYC, Intel Xeon).", "levels of the glass in our DFT code, once with HSE06 and twice with dielectric-dependent PBE0, 6 runs (101 atoms): 604 to 1,437 s each on 16 vCPUs (AMD EPYC, Intel Xeon).", "melt and quench of the insulator on the channel with PET-MAD, 10 runs (274 atoms): 1,039 to 1,547 s each on 16 vCPUs (AMD EPYC).", "r²SCAN relaxation of the stack in our DFT code, 10 runs (370 atoms): 258 to 1,204 s each on 16 vCPUs (Intel Xeon)."]}